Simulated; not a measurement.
{"property": "binding of a point defect to a dislocation", "host": "InP", "host_structure": "zinc-blende", "dislocation": "Lomer edge dislocation", "burgers_vector": "1/2⟨110⟩, 4.18 Å long", "line": "⟨110⟩", "glide_plane": "{001}", "core": "P core", "form": "5/7 ring (rings as seen along the line)", "defect": "Ti in place of In", "series": ["Substitutes for In, and its vacancy, at the Lomer edge dislocation (P core) in InP, by defect", "Ti in place of In at the dislocations of InP, by dislocation"], "definition": "The defect's energy in the perfect crystal less that at its best place found at the core, each over the same cell without it, so that a positive value means attraction. The defect is defined by the atoms added and removed, and may take any shape. The main value has the Fermi level at the middle of each method's own gap, and on each side the charge that HSE06 makes stable there, among those found. The cores' own bands keep their filling.", "cell": "A periodic cell of 560 atoms, 16.7 Å long along the line, has two straight dislocations of opposite sign. Each lies 21 Å from the nearest other, and the cell was strained to cancel its mean stress, except along the line. The two cores are chemically unlike, and can carry opposite charges, which shifts each one's electrostatic potential. One dislocation takes the defect.", "method": "Plane-wave PAW DFT in our DFT code, at 0 K, with no vibrations or spin–orbit coupling. Every run has a cutoff of 330 eV (the middle of its fade, and below the program's default for many elements) and Gaussian smearing of 0.01 eV. r²SCAN relaxed the structures, at its own lattice. The values in HSE06 and a dielectric-dependent r²SCAN hybrid (10.3% exact exchange, which is 1/ε∞ in r²SCAN) are single points on those. Each supercell's energy follows our DFT code's search for lower electronic states, magnetic ones included. The reference is a perfect supercell of 576 atoms with the same length along the line. Forces are under 0.02 eV/Å, at the k-point (¼, ¼, ¼). Charged cells have Kumagai and Oba's correction, with r²SCAN's static permittivity (a mean of 12.7), and the two cells are aligned by the potential at the atoms farthest from the cores. A charge counts only where our own test finds its carriers bound to the defect, and not spread through the cell or along a core. A carrier that only a hybrid's own relaxation would trap is missed.", "search": "At the core the learned potential PET-MAD made 55 relaxations, from unlike sites and from random leaps. At each charge of the main search another learned potential relaxed 34 starts. DFT relaxed 16 structures: the lowest of those and some sites picked for their strain or bonding, and at other charges its own lowest and some with a bond opened, and some for their likeness to the crystal's best. The perfect crystal was searched likewise, with 4 in DFT.", "known_errors": "This kind of calculation missed its small check against measurements. In Si, r²SCAN binds neutral O 44% and neutral B 90% more strongly than measured, and neutral Au 53% more weakly, though measurements average over sites. A weaker check of sites, mostly against images of nitride alloys, passed with 9 of 10: in eight cases in GaN, AlN and diamond (four from one experiment) r²SCAN puts the solute on the observed side of the core, as its size alone would, and in GaN it picks the dislocation that gathers more Al, but not the one that gathers more Mg. Binding energies in other hosts, and the charge levels, are unchecked. In 15 repeats, a cell with 1.8 times the atoms changed r²SCAN's binding by 0.025 eV (3%) on average, and by up to 0.08 eV (20%) for a charged dopant in GaAs. In 5, a longer line changed it by 0.016 eV (1%) on average. In 29 random cases, two searches from different seeds, one twice as wide and neither with exchanges of atoms, gave main values within 0.05 eV in 25. For a vacancy and an interstitial in SiC they differed by 0.6 and 0.7 eV (19 and 66%). In 6 cases the energy at some charge differed by over 0.1 eV, so the other charges and the levels are less sure. On 67 bindings in 14 semiconductors, r²SCAN in VASP differed by 0.024 eV (2%) on average, and at most by 0.18 eV (43%), for Cu in InP. That leaves out five in which VASP ended in another spin state, and those in which it gave no value. In 58 tests of r²SCAN, PBEsol and RPBE on small cells, these settings gave forces within 0.5% of those at 600 eV with the default cores.", "doubts": ["A charged defect's binding here includes the electrostatic potential of a charged line, which depends on the distance to the other core, and in a real crystal on its screening.", "Some of these results are doubtful; see the notes after them."], "charge": {"at_the_core": 1, "in_the_perfect_crystal": 0}, "binding_energy_eV": {"r²SCAN": 0.61, "HSE06": 0.41, "dielectric-dependent r²SCAN hybrid": 0.45}, "agreement": "All find attraction. They span 0.20 eV, or 41% of their mean size.", "by_charge": {"+1": {"r²SCAN at the core": "4 P at 2.35 Å, 0.0 μB", "r²SCAN in the perfect crystal": "4 P at 2.41–2.42 Å, 0.0 μB", "binding_eV": {"r²SCAN": 0.47, "HSE06": 0.49}}, "0": {"r²SCAN at the core": "4 P at 2.35–2.49 Å, 1.0 μB", "r²SCAN in the perfect crystal": "4 P at 2.46 Å, 1.0 μB", "binding_eV": {"r²SCAN": 0.38, "HSE06": 0.37}}, "−1": {"r²SCAN at the core": "leaves electrons in a band", "r²SCAN in the perfect crystal": "4 P at 2.49 Å, 2.0 μB, and metastable, as freeing carriers to a band gains 0.24 eV"}}, "charge_levels": {"about": "Transitions between the charges that count, in eV above the perfect crystal's valence edge, so with no shallow, hydrogen-like ones. HSE06 has only the charges that r²SCAN makes stable, or nearly so, in or near its gap, at the core or in the crystal. The core's are given only within the window in which the clean core stays neutral, as judged by the clean array's bands and by opening a bond to trap two carriers.", "r²SCAN": {"crystal's_gap": 1.03, "in_the_perfect_crystal": {"+1/0": 0.66}, "window": [0.37, 0.61], "at_the_core": "none found", "binding_eV_with_the_Fermi_level_at_the_window's_ends": [0.47, 0.47]}, "HSE06": {"crystal's_gap": 1.36, "in_the_perfect_crystal": {"+1/0": 0.59}, "window": [0.44, 0.91], "at_the_core": {"+1/0": 0.71}, "binding_eV_with_the_Fermi_level_at_the_window's_ends": [0.49, 0.37]}}, "by_place": {"about": "r²SCAN's binding at each unlike place that it relaxed, with the charge 0 there and in the perfect crystal. ", "columns": ["x from the core's middle (Å)", "y", "the clean site's volume (% over the crystal's)", "nearest atoms", "binding (eV)"], "rows": [[-1.8, 1.5, -5.1, "4 P at 2.35–2.49 Å", 0.38], [0.0, 4.8, -8.1, "4 P at 2.38–2.39 Å", 0.36], [-5.6, 1.1, -0.1, "4 P at 2.37–2.53 Å", 0.23], [9.7, 1.1, 0.7, "4 P at 2.39–2.56 Å", 0.13], [-10.2, 7.1, -0.2, "4 P at 2.42–2.48 Å", 0.05, "between the dislocations"], [0.0, -4.5, 14.6, "4 P at 2.50–2.60 Å", -0.16]]}, "structures_in_r²SCAN": {"about": "Of the main states. Atoms are given in Å from the guest, with z along the line, and at the core y normal to {001}. The crystal's nearest neighbours are 2.56 Å apart. A Löwdin charge depends on its basis, and suits only a comparison of the two places.", "clean_core": {"period_ang": 4.18, "in_8.35_ang_of_line": {"rings_of_3_4_5_or_7_atoms": {"5": 4, "7": 4}, "atoms_without_their_four_usual_neighbours": {"P bonded to 3 In and 1 P": 4}}, "shortest_and_longest_bonds_ang": {"In–P": [2.47, 2.72], "P–P": [2.23, 2.23]}, "least_and_greatest_bond_angle_deg": [92, 129]}, "at_the_core": {"ang_from_the_core's_middle": 4.7, "side": "the extra half-plane's (compressed)", "clean_site's_Voronoi_volume_percent_over_the_crystal's": -8.1, "clean_site's_neighbours": {"P": 4}, "electron's_potential_energy_at_the_clean_site_over_the_far_atoms'_eV": 0.08, "nearest_atoms": "4 P at 2.35 Å", "ang_off_its_site": 0.07, "host_atoms_that_moved_over_0.3_bonds": 0, "Lowdin_charge_e": 0.95, "moment_added_to_the_cell_muB": 0.0, "charge_correction_eV": 0.06, "atoms": ["Ti 0.00 0.00 0.00", "P 0.00 -1.21 -2.01", "P 0.00 -1.21 2.01", "P -1.96 1.31 0.00", "P 1.96 1.31 0.00", "In -3.96 -0.25 0.00", "In 3.96 -0.25 0.00", "In 2.08 2.76 2.09", "In -2.08 2.76 2.09", "In -2.08 2.76 -2.09", "In 2.08 2.76 -2.09", "In 1.77 -2.99 2.07", "In 1.77 -2.99 -2.07", "In -1.77 -3.00 2.07", "In -1.77 -3.00 -2.07", "In 0.00 0.08 4.19", "In 0.00 0.08 -4.19", "P 1.12 -4.39 0.00", "P -1.11 -4.40 0.00"]}, "in_the_perfect_crystal": {"nearest_atoms": "4 P at 2.46 Å", "ang_off_its_site": 0.0, "host_atoms_that_moved_over_0.3_bonds": 0, "Lowdin_charge_e": 0.94, "moment_added_to_the_cell_muB": 1.0, "guest's_Hirshfeld_moment_muB": 0.85, "relaxation_volume_from_the_cell's_pressure_ang3": -6.0, "atoms": ["Ti 0.00 0.00 0.00", "P -2.32 -0.83 0.02", "P 0.01 2.46 -0.02", "P 1.14 -0.83 2.02", "P 1.16 -0.80 -2.02", "In 1.20 -3.38 -2.07", "In 3.58 0.00 2.07", "In -3.59 0.00 -2.07", "In -1.19 3.38 2.07", "In 1.20 -3.39 2.09", "In 3.60 0.00 -2.09", "In -2.41 -3.40 0.01", "In -3.60 -0.01 2.08", "In -1.20 3.40 -2.08", "In 2.40 3.40 -0.01", "In 0.00 -0.01 4.16", "In 0.01 0.00 -4.16"]}}, "notes_on_the_results": {"doubts": ["So whatever happens over about 5 Å from a core may owe more to the cell than to a lone dislocation."]}, "run_times": ["r²SCAN relaxation of the host alone in the dipole's cell, with a search for lower electronic states, in our DFT code (560 atoms): 52 s on one H200.", "a search of a defect's sites and shapes, with the learned potential PET-MAD, 2 runs (560 to 576 atoms): 232 to 240 s each on 16 vCPUs (AMD EPYC, Intel Xeon).", "r²SCAN relaxation of the defect in the dipole's cell, with a search for lower electronic states, in our DFT code, 16 runs (560 atoms): 72 to 585 s each on one H100.", "relaxations with a learned potential, and not DFT, 6 runs (560 to 576 atoms): 2 to 10 s each on one shared H100.", "HSE06 single point of the defect in the dipole's cell, with a search for lower electronic states, in our DFT code, 3 runs (560 atoms): 140 to 361 s each on one H100.", "HSE06 single point of the host alone in the dipole's cell, with a search for lower electronic states, in our DFT code (560 atoms): 99 s on one H200.", "r²SCAN relaxation of carriers that the clean core traps, in the dipole's cell, with a search for lower electronic states, in our DFT code, 2 runs (560 atoms): 76 to 107 s each on one H200.", "dielectric-dependent r²SCAN hybrid single point of the defect in the dipole's cell, with a search for lower electronic states, in our DFT code, 2 runs (560 atoms): 174 to 225 s each on one H100.", "dielectric-dependent r²SCAN hybrid single point of the host alone in the dipole's cell, with a search for lower electronic states, in our DFT code (560 atoms): 132 s on one H200.", "r²SCAN relaxation of the host alone in the perfect supercell, with a search for lower electronic states, in our DFT code (576 atoms): 46 s on one H100.", "r²SCAN relaxation of the defect in the perfect supercell, with a search for lower electronic states, in our DFT code, 4 runs (576 atoms): 92 to 191 s each on one H100.", "HSE06 single point of the defect in the perfect supercell, with a search for lower electronic states, in our DFT code, 3 runs (576 atoms): 146 to 676 s each on one H100.", "HSE06 single point of the host alone in the perfect supercell, with a search for lower electronic states, in our DFT code (576 atoms): 111 s on one H200.", "dielectric-dependent r²SCAN hybrid single point of the defect in the perfect supercell, with a search for lower electronic states, in our DFT code (576 atoms): 590 s on one H100.", "dielectric-dependent r²SCAN hybrid single point of the host alone in the perfect supercell, with a search for lower electronic states, in our DFT code (576 atoms): 148 s on one H200."]}